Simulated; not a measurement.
{"formula": "TiPdZn6", "space_group": "P4/mmm", "property": "plasma frequency and Fermi velocity", "method": {"name": "r²SCAN", "program": "The DFT code and BoltzTraP2 26.3.1", "known_error": "In our tests on 28 metals, its plasma frequencies missed the measured ones by 13% in the median and were mostly too high, most of all in the magnets Fe and FeSn, at 1.7 and 2.6 times the measured."}, "notes": ["BoltzTraP2 interpolated the bands from 175 irreducible k-points. The sums over the Fermi surface are at 300 K, without spin–orbit coupling. The plasma frequency is Drude's, unscreened. All electrons are taken to have one mean free path λ, which isn't calculated. Correlations that make electrons heavier are left out."], "values": {"plasma_frequency_eV": 4.8, "rms_fermi_velocity_1e5_m_per_s": 6.6, "resistivity_times_mean_free_path_1e-16_ohm_m2": 14.6, "lowest_plasma_frequency_eV": 3.24, "highest_plasma_frequency_eV": 5.42, "resistivity_times_mean_free_path_along_best_axis_1e-16_ohm_m2": 11.7, "resistivity_times_mean_free_path_along_worst_axis_1e-16_ohm_m2": 29.5}, "structure": {"cell": {"a": 3.958, "c": 7.242}, "sites": [["Ti", "1a", 0, 0, 0], ["Pd", "1b", 0, 0, 0.5], ["Zn", "1c", 0.5, 0.5, 0], ["Zn", "1d", 0.5, 0.5, 0.5], ["Zn", "4i", 0, 0.5, 0.2538]], "relaxed_in": "r²SCAN", "starting_structure": "a calculated one from the Alexandria database"}, "ground_state": {"method": "r²SCAN", "program": "dft", "energy_above_hull_meV_per_atom": 9, "magnetic_order": "none"}, "notes_on_the_results": {"notes": ["The plasma frequency is 5.42 eV in the ab plane and 3.24 along c, with a root mean square of 4.80. On their own k-mesh, these sums have 0.29 states per eV and atom at the Fermi level.", "The resistivity times λ is 11.7 × 10⁻¹⁶ Ω m² in the ab plane and 29.5 along c, with a harmonic mean of 14.6."]}, "run_times": {"this_property": ["r²SCAN single point with band energies, 2 runs (8 atoms, 384 k-points): 17 s (bands at 75 k-points) and 20 s (bands at 175 k-points) on 4 vCPUs (AMD EPYC).", "r²SCAN single point with band energies (8 atoms, 384 k-points, bands at 320 k-points): 10 s on 16 vCPUs (AMD EPYC).", "BoltzTraP2, band interpolation and Boltzmann transport, 2 runs (8 atoms, 6 bands): 7 s (175 irreducible k-points) and 8 s (75 irreducible k-points) on 4 vCPUs (Intel Xeon).", "Together these used 6.1 vCPU-minutes."]}}